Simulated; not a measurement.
{"formula": "Li4Ce3Sn4", "space_group": "Immm", "property": "band gap", "method": {"name": "HSE06, without phonons or spin–orbit coupling", "program": "dft", "known_error": "In our tests HSE06 closed several narrow gaps, of up to 0.3 eV, and an optical one of 0.75 eV. A zero can also be false where the real crystal has a lower symmetry."}, "notes": ["The remaining notes are on the crystal's structure and ground state.", "r²SCAN leaves the 4f electron of trivalent Ce at the Fermi level, which can make an insulator a metal. A partly filled 4f shell has several states in r²SCAN, and a calculation can end in one that is up to 0.1 eV per atom above the lowest.", "r²SCAN can give a metal moments that are too large, or that the real one lacks, and can choose the wrong order."], "caution": "The crystal's structure or ground state is in some doubt; see the notes after the results.", "values": {"band_gap_eV": 0.0}, "structure": {"cell": {"a": 4.739, "b": 7.275, "c": 15.581}, "sites": [["Li", "8l", 0, 0.3105, 0.328], ["Ce", "2a", 0, 0, 0], ["Ce", "4j", 0.5, 0, 0.3688], ["Sn", "4h", 0, 0.1957, 0.5], ["Sn", "4i", 0, 0, 0.2134]], "relaxed_in": "r²SCAN", "starting_structure": "a calculated one from the Open Quantum Materials Database"}, "ground_state": {"method": "r²SCAN", "program": "dft", "energy_above_hull_meV_per_atom": 0, "band_gap_eV": 0.0, "band_gap_with_spin_orbit_eV": 0.0, "magnetic_order": "antiferromagnetic"}, "notes_on_the_results": {"notes": ["The remaining notes are on the crystal's structure and ground state.", "In its magnetic order, a distortion shifts atoms by up to 0.03 Å, which is averaged out in the structure that is given."]}, "run_times": {"this_property": ["HSE06 single point with band energies, with its SCF unconverged, 2 runs (22 atoms, 3×3×3 k-mesh, bands at 15 k-points, spin-polarised): 3.2 to 6.1 min each on 32 vCPUs (Intel Xeon).", "PBEsol+U single point, with its SCF unconverged, 2 runs (22 atoms, 8 k-points, spin-polarised): 14 to 17 min each on 4 vCPUs (Intel Xeon).", "PBEsol+U single point (22 atoms, 8 k-points, spin-polarised): 12 min on 16 vCPUs (Intel Xeon).", "PBEsol+U single point (22 atoms, 8 k-points, spin-polarised): 41 s on 4 vCPUs (Intel Xeon).", "PBEsol+U search for the lowest filling of the orbitals (22 atoms, 8 k-points, spin-polarised, light settings): 3.5 min on 4 vCPUs (Intel Xeon).", "HSE06 single point with band energies (22 atoms, 3×3×3 k-mesh, bands at 15 k-points, spin-polarised): 47 min on 32 vCPUs (Intel Xeon).", "Together these used 35 vCPU-hours."]}}